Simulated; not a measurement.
{"formula": "La2BiN", "space_group": "P4/nmm", "property": "vacancy", "of": {"defect": "Bi vacancy", "charge": 0}, "method": {"name": "r²SCAN+rVV10 supercell, relaxed in a fixed cell", "program": "dft", "known_error": "In 25 pure metals the vacancy's energy was 0.3 eV from the measured one on average and up to 1.1 eV off; no alloy or metallic compound was checked, and of magnetic compounds only two oxides, whose O vacancies were 0.3 and 0.9 eV too high."}, "notes": ["The values leave out spin–orbit coupling."], "caution": "The crystal's structure or ground state is in some doubt; see the notes after the results.", "values": {"formation_energy_with_its_atom_put_in_its_element_eV": null, "element_as": null, "change_of_net_moment_muB": null}, "structure": {"origin_choice": 2, "cell": {"a": 4.81, "c": 9.498}, "sites": [["La", "2a", 0.75, 0.25, 0], ["La", "2c", 0.25, 0.25, 0.3269], ["Bi", "2c", 0.25, 0.25, 0.6995], ["N", "2c", 0.25, 0.25, 0.0884]], "relaxed_in": "r²SCAN+rVV10", "starting_structure": "a calculated one from the Materials Project"}, "ground_state": {"method": "r²SCAN+rVV10", "program": "dft", "energy_above_hull_meV_per_atom": 0, "magnetic_order": "none"}, "notes_on_the_results": {"notes": ["Its energy isn't settled. It seems to shift the Fermi level of so small a supercell, which can make its energy far too high. In a supercell of 48 atoms that repeats every 10.8 Å, the calculation gave 3.20 eV for the vacancy, against rhombohedral Bi (space group R-3m). A lone vacancy's energy in this crystal may be very different, so nothing here counts as a value. A learned potential (PET-OMat) gave DFT its first guess.", "The remaining notes are on the crystal's structure and ground state.", "The ground state's bands, in r²SCAN+rVV10, touch or overlap only slightly, and that functional can close a real gap.", "Spin–orbit coupling takes the ground state's density of states at the Fermi level from 0.06 to 0.10 per eV per atom."]}, "run_times": {"this_property": ["The learned potential PET-OMat, relaxations of a supercell with a vacancy (47 atoms, 1 defect position): 38 s on 16 vCPUs (AMD EPYC).", "r²SCAN+rVV10 relaxation in a fixed cell, 2 runs (18 k-points): 55 s (48 atoms, 4 steps) and 67 s (47 atoms, 5 steps) on 16 vCPUs (AMD EPYC).", "r²SCAN+rVV10 single point, 3 runs: from 16 s (8 atoms, 810 k-points) to 3.6 min (47 atoms, 135 k-points) on 16 vCPUs (AMD EPYC), summing to 4.7 min.", "r²SCAN+rVV10 single point (8 atoms, 108 k-points): 10 s on 4 vCPUs (AMD EPYC).", "Together these used 2.0 vCPU-hours.", "Its runs, timed or not, include those on the perfect crystal, but not any shared ones behind its element's energy."]}}